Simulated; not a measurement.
{"title": "A matched pair for the selective deposition of SiO₂: Si(OH)(OtBu)₃, with aniline as the inhibitor, on Cu(111) and on SiO₂", "precursor": "Si(OH)(OtBu)₃ [tris(tert-butoxy)(hydroxy)silane]", "inhibitor": "aniline", "co-reactant": "H₂O [water]", "series": ["Selective deposition: Si(OH)(OtBu)₃ [tris(tert-butoxy)(hydroxy)silane], after aniline, on two surfaces. The first is each member in turn, and the second is amorphous SiO₂ with 4.1 OH per nm²", "Selective deposition: each precursor, after aniline, on two surfaces. The first is bare Cu(111), and the second is amorphous SiO₂ with 4.1 OH per nm²"], "method": "Plane-wave PAW DFT, on periodic slabs. Learned potentials quenched any glass and proposed the poses and paths, and r²SCAN+rVV10 refined the lowest, so it gives the structures, bond lengths and charges. The other functionals' energies are single points on those structures, with hybrids only where the slab has a gap. A lower pose or path may exist, and only a few sorts of first reaction were searched. On a layer those were up to three sorts at what is left of the surface, and one attack on the inhibitor.", "known_errors": "Such calculations failed our test of whether they predict a measured selectivity. A kinetic rule, which we fixed beforehand, turned their energies into a call of growth on one surface, on the other, or with no selectivity. It was right for 22 of 50 published cases (44%), where always saying “no selectivity” is right for 25. Of the 25 selective cases it got 6 and had 3 backwards, and it called 9 of the other 25 selective. Where all the functionals agreed it was right for 19 of 38. On 24 further cases it got 11, as does that same guess. This tests the slabs, the energies and that rule together, and says nothing of any one energy's accuracy. The simpler comparisons of rates that are given here weren't tested themselves, and neither they nor the methods' agreement should be read as a forecast of whether or where a film grows. Each surface is one small, ideal patch, which is taken to stay as it is. A rate is that of the most reactive site that was found, however scarce, so a face with few such sites can seem as reactive as one with many. Steps, grain boundaries, dirt, later reactions, the precursor's decomposition in the gas and the growth of nuclei are left out, so a ratio of first steps' rates isn't a film's selectivity. This method's transition states missed our check against measurements: r²SCAN+rVV10 put 18 of 19, mostly of small molecules on silicon and metals, lower against the gas than experiments do, and was off by 0.38 eV on average (76% of their mean size, or 3.7 decades in a rate at 250 °C), and rev-vdW-DF2 by 0.30 eV (59%). A second check judged r²SCAN+rVV10's mean errors by pass marks that we fixed beforehand. Its measurements are mostly of small molecules, and its desorptions mostly of weakly bound ones, near 200 K. The 55 free-energy barriers to desorption from metals were 22% off, mostly too high, which passes, but is no better than guessing one value for all (rev-vdW-DF2 was 30% off, mostly too low, and misses). Without Au and Ag r²SCAN+rVV10's error is 32%, which would miss. The 31 on bare oxides and graphite were 18% off, which passes (rev-vdW-DF2 was 29% off, and misses). The 20 prefactors of desorption were 1.5 decades off, mostly too high, which only just passes, but is no better than guessing one value for all. The 16 free-energy barriers to a first reaction on metals were 26% off, mostly too low, which misses (rev-vdW-DF2 was 26% off, mostly too low, and misses). The 14 free-energy barriers to a layer's decomposition on metals were 51% off, mostly too high, which misses, and is no better than guessing one value for all (rev-vdW-DF2 was 50% off, and misses). The worst was four times too high, in a perfect layer that left its fragments no free site, and 3 more layers gave no value. The 10 chances that a precursor reacts at a collision were 4.2 decades off, too high in 8, which misses, and is no better than guessing one value for all (rev-vdW-DF2 was 4.0 decades off, too high in 8, and misses). About half of those references are our estimates from the dose that saturates a face, whereas the calculation is for its best site. The 12 chances that H₂ or CH₄ reacts at a collision with a metal were 1.6 decades off, too high in 12, which passes (rev-vdW-DF2 was 1.0 decades off, too high in 10, and passes). The 43 full layers' densities were 27% off, which misses. On metals the outcome was right for 42 of 43 molecules that react on heating, and 18 of 27 that leave whole, which misses. Another 5 of its slowest cases hadn't ended. No rate was checked for a precursor of Mo, Ru or Hf, on a native oxide, or for any precursor on a layer. The SiO₂ slab isn't in its lowest form. The values here count from the slab as it was prepared, unless they say otherwise.", "definitions": "Energies are electronic ones, in eV, with no zero-point term. A binding energy, a top and a reaction energy count from the surface and the molecule apart, and are negative where they lie lower. A reaction's top is its highest saddle, or what stands in for one, and its products may lie higher still. Its barrier is that top above the whole molecule's bound state, as it's given. No barrier was searched between that state and the gas or a path's start, so the desorption barrier is taken as the binding's size. A reaction's values are those of the site where its path was followed, and its product may lie lower at another. A table of the fastest reaction's rates takes each method's own fastest at each temperature. But on a layer each reaction's way in from the gas was followed too, and gives the top where it's the harder step. A layer's loss counts from the intact layer, with any co-reactant apart. It's that of one of the better-held molecules, so a weaker one may go sooner, and the last ones later. A method that has no value for it is given r²SCAN+rVV10's in the fates. Those and the uptakes are a freshly dosed layer's, before any co-reactant. A star marks what is bound to the surface, and ·H a molecule or ligand that has taken up a hydrogen.", "rates": {"about": "Rates are by transition-state theory, from each named method's energies on r²SCAN+rVV10's structures, with a value for each temperature. The spread is the range of the methods' logarithms. rev-vdW-DF2 and optB88-vdW are close kin, so their agreement shows little. Gases are ideal, with their translation, rigid rotation, symmetry number and spin. Calculated vibrations are r²SCAN+rVV10's harmonic ones, of the whole molecule and of the surface's light atoms that it engages. A small imaginary one counts as real, and any under 50 cm⁻¹ is raised to that. Estimated vibrations come from a rule of ours, which turns a gas's rigid motions into soft vibrations and is fitted to calculated ones, so their prefactors are only typical ones. On 919 calculated states, most of them outside that fit, it misses the free energy's thermal part by 12% on average (about 13-fold in a rate at 280 °C), and by far more with bulky ligands, so it's shifted to match a like calculated state where there is one. For a bulky precursor that is bonded or reacting on an insulator's layer, that shift instead comes from fits of ours to how tightly its structure is held, made on about 4,000 calculated states. With each face left out in turn, they miss those states' thermal part by 5% on average (about threefold in a rate at 250 °C). They're less sure in the most crowded states, and at a top that is no saddle. On a conductor's layer the same fits are used, and are less sure, since they were made on insulators. They're corrected there by half of their mean miss on the clean face, for that precursor or else for others. Every site is taken to cover 0.2 nm², to match the calculated one, to ignore its neighbours and to trap each molecule that strikes it while it's empty. Desorption follows from that by detailed balance. “At once” marks a constant over kT/h, about 10¹³ s⁻¹, where this theory fails and no spread is given. A reaction's rate is how fast an unreacted site is converted for good, if that were its only reaction. A product can fall back until its by-product leaves, or until a further step uses it up, which is assumed to take a second. Only the time that a site spends unreacted is counted, so a rate can exceed that step's. A layer's group that leaves as a molecule counts as lost only once it's in the gas. An H atom that splits off an arriving molecule on a metal is assumed not to return. The rate includes the wait for a molecule, so it can't exceed the collisions, and methods that all reach that limit may still differ on the barrier. Tunnelling, other conformers and a weakly bound molecule's free gliding are left out, so the spread isn't the whole error. These are single steps on an ideal face, and not rates of growth.", "celsius": [150, 250, 350], "pressures_Pa": {"precursor": 10, "inhibitor": 100, "co-reactant": 100}}, "surfaces": {"Cu(111)": {"is": "bare Cu(111)", "work_function_eV": {"r²SCAN+rVV10": 4.94}}, "SiO₂": {"is": "amorphous SiO₂ with 4.1 OH per nm²", "note": "This is one patch of 1.5 nm² of one glass, whose sites differ from each other and from other patches'. It has strained small rings, and hollows about 5 Å deep.", "slab's_band_edges_from_the_vacuum_eV": {"r²SCAN+rVV10": {"highest_filled": -8.15, "lowest_empty": -1.93}, "HSE06-D3(BJ)": {"highest_filled": -9.09, "lowest_empty": -1.75}}}}, "precursor_on_the_clean_surfaces": {"Cu(111)": {"cell": "1.48 nm², 108 atoms before the gas, 3×3 k-points and 540 eV", "whole_molecule": {"held_by": "1 bond between its O and the face's Cu", "shortest_distances_Å": {"its O to the face's Cu": 2.11}, "bader_charge_of_the_bound_molecule_e": -0.05, "binding_energy_eV": {"r²SCAN+rVV10": -1.31, "rev-vdW-DF2": -0.94, "optB88-vdW": -1.22, "spread": "0.37 eV (28%)"}, "vibrations": "calculated", "desorption": {"log10_prefactor_per_second_at_250_C": 18.3, "log10_rate_constant_per_second": {"r²SCAN+rVV10": [3.4, 6.3, 8.2], "rev-vdW-DF2": [7.8, 9.9, 11.2], "optB88-vdW": [4.4, 7.1, 8.9], "spread": [4.4, 3.6, 3.0]}}}, "fastest_reaction_by_r²SCAN+rVV10_at_250_C": {"equation": "Si(OH)(OtBu)₃ → C₁₂H₂₇O₄Si* + H*, by O–H scission", "doubts": ["Some of these results are doubtful; see the notes after them."], "sort": "scission of its O–H bond", "lengths_at_its_top_Å": {"O–H, parting": 1.36}, "bader_charge_of_the_gas's_atoms_at_its_end_e": -0.99, "barrier_eV": {"r²SCAN+rVV10": 0.89, "rev-vdW-DF2": 0.97, "optB88-vdW": 1.01, "spread": "0.12 eV (13%)"}, "top_eV": {"r²SCAN+rVV10": -0.41, "rev-vdW-DF2": 0.03, "optB88-vdW": -0.22, "spread": "0.44 eV (107%)"}, "reaction_energy_eV": {"r²SCAN+rVV10": -1.91, "rev-vdW-DF2": -1.18, "optB88-vdW": -1.46, "spread": "0.73 eV (38%)"}, "vibrations": "calculated", "log10_prefactor_per_second_at_250_C": 12.7, "notes_on_the_results": {"doubts": ["Its reaction energy is that of a lower form of the product, to which no way was calculated."]}}, "log10_rate_of_the_fastest_reaction_per_site_per_second": {"r²SCAN+rVV10": [3.9, 3.6, 2.9], "rev-vdW-DF2": [-0.3, -0.6, -0.7], "optB88-vdW": [2.5, 1.8, 1.3], "spread": [4.2, 4.2, 3.6]}, "other_reactions": [{"equation": "Si(OH)(OtBu)₃ → C₁₂H₂₇O₄Si* + H*, by C–H scission", "doubts": ["Some of these results are doubtful; see the notes after them."], "r²SCAN+rVV10": {"reaction_energy_eV": -0.69}, "notes_on_the_results": {"doubts": ["Its reaction energy is that of a lower form of the product, to which no way was calculated."]}}, {"equation": "Si(OH)(OtBu)₃ → Si(OtBu)₃* + OH*", "doubts": ["Some of these results are doubtful; see the notes after them."], "r²SCAN+rVV10": {"top_eV": 0.21, "reaction_energy_eV": -0.45}, "notes_on_the_results": {"doubts": ["At 250 °C its product mostly falls back.", "Its reaction energy is that of a lower form of the product, to which no way was calculated."]}}]}, "SiO₂": {"cell": "1.45 nm², 101 atoms before the gas, 1×1 k-points and 540 eV", "whole_molecule": {"held_by": "2 hydrogen bonds between its O and the face's H", "shortest_distances_Å": {"its O to the face's H": 1.61}, "bader_charge_of_the_bound_molecule_e": 0.08, "binding_energy_eV": {"r²SCAN+rVV10": -1.54, "rev-vdW-DF2": -1.44, "optB88-vdW": -1.87, "HSE06-D3(BJ)": -1.63, "ωB97M-V": -1.57, "spread": "0.43 eV (28%)"}, "vibrations": "calculated", "desorption": {"log10_prefactor_per_second_at_250_C": 19.8, "log10_rate_constant_per_second": {"r²SCAN+rVV10": [2.5, 5.8, 8.0], "rev-vdW-DF2": [3.6, 6.7, 8.8], "optB88-vdW": [-1.4, 2.7, 5.4], "HSE06-D3(BJ)": [1.4, 4.9, 7.3], "ωB97M-V": [2.2, 5.6, 7.8], "spread": [5.0, 4.0, 3.4]}}}, "fastest_reaction_by_r²SCAN+rVV10_at_250_C": {"equation": "Si(OH)(OtBu)₃ → C₁₂H₂₇O₄Si* + H*, by O–H scission, opening one of the face's Si–O bonds", "doubts": ["Some of these results are doubtful; see the notes after them."], "sort": "scission of its O–H bond", "lengths_at_its_top_Å": {"O–H, parting": 1.16, "O–Si, parting": 1.85, "H–O, forming": 1.24, "O–Si, forming": 1.78}, "bader_charge_of_the_gas's_atoms_at_its_end_e": -0.14, "barrier_eV": {"r²SCAN+rVV10": 1.27, "rev-vdW-DF2": 1.26, "optB88-vdW": 1.32, "HSE06-D3(BJ)": 1.3, "ωB97M-V": 1.3, "spread": "0.06 eV (5%)"}, "top_eV": {"r²SCAN+rVV10": -0.26, "rev-vdW-DF2": -0.18, "optB88-vdW": -0.54, "HSE06-D3(BJ)": -0.33, "ωB97M-V": -0.26, "spread": "0.36 eV (138%)"}, "reaction_energy_eV": {"r²SCAN+rVV10": -1.61, "rev-vdW-DF2": -1.4, "optB88-vdW": -1.84, "HSE06-D3(BJ)": -1.61, "ωB97M-V": -1.69, "spread": "0.44 eV (27%)"}, "vibrations": "calculated", "log10_prefactor_per_second_at_250_C": 12.6, "notes_on_the_results": {"doubts": ["By r²SCAN+rVV10 at 250 °C its product mostly falls back, so its rate rests on the assumed further step, and would be higher if that is quicker.", "Its reaction energy is that of a lower form of the product, to which no way was calculated."]}}, "log10_rate_of_the_fastest_reaction_per_site_per_second": {"r²SCAN+rVV10": [-1.6, -2.0, -2.8], "rev-vdW-DF2": [-1.9, -3.7, -3.6], "optB88-vdW": [-2.2, -1.2, -0.5], "HSE06-D3(BJ)": [-2.0, -2.0, -2.6], "ωB97M-V": [-1.9, -1.3, -2.9], "spread": [0.6, 2.5, 3.1]}, "other_reactions": [{"equation": "O–H* + Si(OH)(OtBu)₃ → O–Si(OH)(OtBu)₂* + tBuOH", "r²SCAN+rVV10": {"reaction_energy_with_the_by_product_in_the_gas_eV": -1.13}}, {"equation": "OH* + Si(OH)(OtBu)₃ → C₁₂H₂₇O₄Si* + H₂O", "r²SCAN+rVV10": {"top_eV": -0.05, "reaction_energy_with_the_by_product_in_the_gas_eV": -0.79, "the_same_with_the_product_settled_to_a_lower_form_which_the_rates_do_not_use_eV": -0.9}}, {"equation": "O–H* + Si(OH)(OtBu)₃ → O–Si(OtBu)₃* + H₂O", "r²SCAN+rVV10": {"top_eV": 0.05, "reaction_energy_with_the_by_product_in_the_gas_eV": -1.06}}]}}, "inhibitor_on_the_clean_surfaces": {"Cu(111)": {"cell": "0.88 nm², 64 atoms before the gas, 4×4 k-points and 510 eV", "whole_molecule": {"held_by": "1 bond between its N and the face's Cu", "shortest_distances_Å": {"its N to the face's Cu": 2.21}, "bader_charge_of_the_bound_molecule_e": 0.06, "binding_energy_eV": {"r²SCAN+rVV10": -1.18, "rev-vdW-DF2": -0.86, "optB88-vdW": -0.96, "spread": "0.32 eV (27%)"}, "vibrations": "calculated", "desorption": {"log10_prefactor_per_second_at_250_C": 17.2, "log10_rate_constant_per_second": {"r²SCAN+rVV10": [4.3, 6.8, 8.4], "rev-vdW-DF2": [8.1, 9.8, 11.0], "optB88-vdW": [6.9, 8.9, 10.2], "spread": [3.8, 3.0, 2.6]}}}, "fastest_reaction_by_r²SCAN+rVV10_at_250_C": {"equation": "aniline → NHPh* + H*, by N–H scission", "doubts": ["Some of these results are doubtful; see the notes after them."], "sort": "scission of its N–H bond", "lengths_at_its_top_Å": {"N–H, parting": 1.62}, "bader_charge_of_the_gas's_atoms_at_its_end_e": -0.78, "barrier_eV": {"r²SCAN+rVV10": 1.25, "rev-vdW-DF2": 1.4, "optB88-vdW": 1.56, "spread": "0.31 eV (25%)"}, "reaction_energy_eV": {"r²SCAN+rVV10": -0.78, "rev-vdW-DF2": -0.26, "optB88-vdW": -0.29, "spread": "0.52 eV (67%)"}, "vibrations": "calculated", "log10_prefactor_per_second_at_250_C": 12.5, "notes_on_the_results": {"doubts": ["By r²SCAN+rVV10 at 250 °C its H could return within a second, so its rate holds only if that H is carried off.", "Its reaction energy is that of a lower form of the product, to which no way was calculated."]}}, "log10_rate_of_the_fastest_reaction_per_site_per_second": {"r²SCAN+rVV10": [0.6, 1.4, 1.3], "rev-vdW-DF2": [-3.9, -3.1, -2.5], "optB88-vdW": [-4.7, -3.7, -3.0], "spread": [5.3, 5.1, 4.3]}, "other_reactions": [{"equation": "aniline → C₆H₆N* + H*, by C–H scission", "r²SCAN+rVV10": {"reaction_energy_eV": -0.48}}]}, "SiO₂": {"cell": "1.45 nm², 101 atoms before the gas, 1×1 k-points and 540 eV", "whole_molecule": {"held_by": "1 hydrogen bond between its N and the face's H", "shortest_distances_Å": {"its N to the face's H": 1.73}, "bader_charge_of_the_bound_molecule_e": 0.11, "binding_energy_eV": {"r²SCAN+rVV10": -1.13, "rev-vdW-DF2": -1.03, "optB88-vdW": -1.3, "HSE06-D3(BJ)": -1.16, "ωB97M-V": -1.17, "spread": "0.27 eV (24%)"}, "vibrations": "calculated", "desorption": {"log10_prefactor_per_second_at_250_C": 17.4, "log10_rate_constant_per_second": {"r²SCAN+rVV10": [5.1, 7.5, 9.0], "rev-vdW-DF2": [6.3, 8.5, 9.9], "optB88-vdW": [3.1, 5.8, 7.7], "HSE06-D3(BJ)": [4.7, 7.2, 8.8], "ωB97M-V": [4.7, 7.1, 8.7], "spread": [3.2, 2.7, 2.2]}}}, "fastest_reaction_by_r²SCAN+rVV10_at_250_C": {"equation": "OH* + aniline → NHPh* + H₂O", "doubts": ["Some of these results are doubtful; see the notes after them."], "sort": "condensation of its N–H with the face's O–H group", "lengths_at_its_top_Å": {"N–H, parting": 1.34, "O–H, parting": 1.34, "Si–N, forming": 1.85, "H–O, forming": 1.18}, "barrier_eV": {"r²SCAN+rVV10": 1.66, "rev-vdW-DF2": 1.54, "optB88-vdW": 1.68, "HSE06-D3(BJ)": 1.67, "ωB97M-V": 1.8, "spread": "0.26 eV (16%)"}, "desorption_barrier_of_the_by_product_eV": {"r²SCAN+rVV10": 0.5, "rev-vdW-DF2": 0.38, "optB88-vdW": 0.46, "HSE06-D3(BJ)": 0.39, "ωB97M-V": 0.47, "spread": "0.12 eV (24%)"}, "vibrations": "calculated", "log10_prefactor_per_second_at_250_C": 11.8, "notes_on_the_results": {"doubts": ["An approximate top stands in for its transition state, so its rate is rough.", "Its top is a saddle that a separate search of ours found, and wasn't converged again here."]}}, "log10_rate_of_the_fastest_reaction_per_site_per_second": {"r²SCAN+rVV10": [-6.4, -4.9, -4.1], "rev-vdW-DF2": [-5.8, -4.7, -4.0], "optB88-vdW": [-6.5, -3.6, -3.0], "HSE06-D3(BJ)": [-6.5, -4.7, -4.0], "ωB97M-V": [-8.1, -5.9, -5.0], "spread": [2.3, 2.3, 2.0]}, "other_reactions": [{"equation": "aniline → NHPh* + H*, by N–H scission, opening one of the face's Si–O bonds", "r²SCAN+rVV10": {"reaction_energy_eV": -0.46}, "notes_on_the_results": {"doubts": ["At 250 °C its product mostly falls back."]}}]}}, "inhibitor_layers": {"Cu(111)": {"form": "a layer of C₆H₆N from aniline, held by N–Cu bonds (aniline → C₆H₆N* + ½ H₂)", "height_Å": 6.4, "bonds_to_the_face": {"N–Cu": {"for_each_molecule": 2.0, "mean_Å": 2.04}}, "share_of_the_face_hidden_from_above": 1.0, "widest_opening_from_above_Å": 0.1, "widest_opening_with_one_missing_Å": 1.8, "energy_of_adding_the_first_eV": {"r²SCAN+rVV10": -0.46, "rev-vdW-DF2": -0.1, "optB88-vdW": -0.18, "spread": "0.36 eV (78%)"}, "loss_by_H₂O": {"equation": "C₆H₆N* + H₂O → aniline + OH*", "doubts": ["Some of these results are doubtful; see the notes after them."], "top_eV": {"r²SCAN+rVV10": 0.11, "rev-vdW-DF2": 0.24, "optB88-vdW": 0.2, "spread": "0.13 eV (118%)"}, "reaction_energy_with_the_by_product_in_the_gas_eV": {"r²SCAN+rVV10": 0.24, "rev-vdW-DF2": 0.18, "optB88-vdW": 0.34, "spread": "0.16 eV (67%)"}, "the_same_with_the_product_settled_to_a_lower_form_which_the_rates_do_not_use_eV": {"r²SCAN+rVV10": 0.1, "rev-vdW-DF2": 0.03, "optB88-vdW": 0.17, "spread": "0.14 eV (140%)"}, "vibrations": "calculated", "log10_rate_per_molecule_per_second": {"r²SCAN+rVV10": [0.7, 0.9, 1.0], "rev-vdW-DF2": [-0.9, -0.4, 0.0], "optB88-vdW": [-0.5, 0.0, 0.3], "spread": [1.6, 1.3, 1.0]}, "notes_on_the_results": {"doubts": ["The layer is crowded, in that its weakest molecule gains 0.6 eV less than a lone one in r²SCAN+rVV10. Any one molecule's loss can relieve that, so a fast loss may only thin the layer."]}}, "notes_on_the_results": {"doubts": ["At 200 °C, with the inhibitor at 100 Pa and what it gives off at 0.1 Pa, this layer's free energy is about 1.2 eV a cell above that of the clean face, by r²SCAN+rVV10 and a lone molecule's thermal terms. So it would fill only with more of the inhibitor, or less of that gas."]}}, "SiO₂": {"form": "a layer of C₆H₆N from aniline, held by N–Si bonds, in place of some of the face's OH (aniline + OH* → C₆H₆N* + H₂O)", "molecules_in_the_cell": 5, "molecules_per_nm2": 3.4, "height_Å": 3.9, "bonds_to_the_face": {"N–Si": {"mean_Å": 1.7}}, "hydrogen_bonds": {"the face's O–H to its N": {"for_each_molecule": 0.2, "mean_Å": 1.78}, "its N–H to the face's O": {"for_each_molecule": 0.2, "mean_Å": 2.17}}, "share_of_the_face_hidden_from_above": 0.81, "widest_opening_from_above_Å": 3.2, "widest_opening_with_one_missing_Å": 4.3, "energy_of_adding_the_first_eV": {"r²SCAN+rVV10": 0.11, "rev-vdW-DF2": 0.12, "optB88-vdW": -0.07, "HSE06-D3(BJ)": -0.05, "ωB97M-V": 0.0, "spread": "0.19 eV (173%)"}, "notes_on_the_results": {"doubts": ["By r²SCAN+rVV10 this form wouldn't be taken up in 100 s at 100 Pa and then stay for a second, between 100 and 300 °C, so the layer may not form.", "At 200 °C, with the inhibitor at 100 Pa and what it gives off at 0.1 Pa, this layer's free energy is about 0.4 eV a cell above that of a layer of 1 molecule, by r²SCAN+rVV10 and a lone molecule's thermal terms. So it would fill only with more of the inhibitor, or less of that gas."]}}}, "precursor_on_a_full_layer": {"Cu(111)": {"note": "These take the layer as given, though r²SCAN+rVV10 doesn't show it to stay at 350 °C.", "cell": "1.48 nm², with 212 atoms in the slab and its layer, 2×2 k-points and a cutoff of 540 eV", "not_searched": ["The clean face's reaction Si(OH)(OtBu)₃ → Si(OtBu)₃* + OH* wasn't searched here.", "The clean face's reaction Si(OH)(OtBu)₃ → C₁₂H₂₇O₄Si* + H*, by C–H scission wasn't searched here."], "whole_molecule": {"held_by": "no bond or hydrogen bond, going by distances", "shortest_distances_Å": {"its H to an inhibitor's C": 2.29}, "height_of_its_Si_above_the_undisturbed_layer's_highest_heavy_atom_Å": 3.3, "bader_charge_of_the_bound_molecule_e": -0.02, "binding_energy_eV": {"r²SCAN+rVV10": -0.77, "rev-vdW-DF2": -0.71, "optB88-vdW": -1.03, "spread": "0.32 eV (42%)"}, "vibrations": "estimated", "desorption": {"log10_rate_constant_per_second": {"r²SCAN+rVV10": [11.8, "at once", "at once"], "rev-vdW-DF2": [12.6, "at once", "at once"], "optB88-vdW": [8.7, 10.8, 12.2], "spread": [3.9, null, null]}}}, "fastest_reaction_by_r²SCAN+rVV10_at_250_C": {"equation": "[C₆H₆N]* + Si(OH)(OtBu)₃ → OH* + [C₆H₆N]Si(OtBu)₃, where the inhibitor's group is in square brackets", "doubts": ["Its way in between the inhibitors wasn't followed all the way from the gas, and may have a higher point.", "Some of these results are doubtful; see the notes after them."], "sort": "an attack at the N that anchors the inhibitor, with a ligand going to the face's Cu", "lengths_at_its_top_Å": {"Si–O, parting": 2.2, "Si–N, forming": 1.77}, "vibrations": "estimated", "log10_prefactor_per_second_at_250_C": 12.4, "notes_on_the_results": {"doubts": ["Its saddle wasn't followed down to the reactants and the products.", "The surface without what leaves was built afresh from the undisturbed layer, which gave a lower form than the search's own. No path to that form was searched.", "The search drew one of the face's own Cu atoms 6.2 Å up, and the energies include that. No barrier to that was calculated.", "The search drew one of the face's own Cu atoms 6.2 Å up in the products, and the energies include that. No barrier to that was calculated."]}}, "log10_rate_of_the_fastest_reaction_per_site_per_second": {"r²SCAN+rVV10": [-27.9, -23.3, -20.0], "rev-vdW-DF2": [-22.7, -19.0, -16.5], "optB88-vdW": [-17.9, -15.1, -13.2], "spread": [10.0, 8.2, 6.8]}, "other_reactions": [{"equation": "Si(OH)(OtBu)₃ → C₁₂H₂₇O₄Si* + H*, by O–H scission, with the H going to an inhibitor's C", "doubts": ["Its way in between the inhibitors wasn't followed all the way from the gas, and may have a higher point.", "Some of these results are doubtful; see the notes after them."], "notes_on_the_results": {"doubts": ["At 250 °C its product mostly falls back.", "Its saddle wasn't followed down to the reactants and the products.", "The search drew one of the face's own Cu atoms 5.2 Å up, and the energies include that. No barrier to that was calculated.", "The search drew one of the face's own Cu atoms 5.4 Å up in the products, and the energies include that. No barrier to that was calculated."]}}]}, "SiO₂": "It wasn't calculated, since this layer isn't shown to stay at any of these temperatures, by any of the methods."}, "precursor_on_a_layer_with_one_molecule_missing": {"Cu(111)": {"note": "These take the layer as given, though r²SCAN+rVV10 doesn't show it to stay at 350 °C.", "cell": "1.48 nm², with 199 atoms in the slab and its layer, 2×2 k-points and a cutoff of 540 eV", "not_searched": ["The clean face's reaction Si(OH)(OtBu)₃ → Si(OtBu)₃* + OH* wasn't searched here.", "The clean face's reaction Si(OH)(OtBu)₃ → C₁₂H₂₇O₄Si* + H*, by C–H scission wasn't searched here."], "whole_molecule": {"held_by": "no bond or hydrogen bond, going by distances", "shortest_distances_Å": {"its H to an inhibitor's C": 2.37}, "height_of_its_Si_above_the_undisturbed_layer's_highest_heavy_atom_Å": 2.8, "bader_charge_of_the_bound_molecule_e": -0.02, "binding_energy_eV": {"r²SCAN+rVV10": -0.85, "rev-vdW-DF2": -0.76, "optB88-vdW": -1.11, "spread": "0.35 eV (41%)"}, "vibrations": "estimated", "desorption": {"log10_prefactor_per_second_at_250_C": 19.7, "log10_rate_constant_per_second": {"r²SCAN+rVV10": [10.8, 12.5, "at once"], "rev-vdW-DF2": [11.9, "at once", "at once"], "optB88-vdW": [7.7, 10.0, 11.6], "spread": [4.2, null, null]}}}, "fastest_reaction_by_r²SCAN+rVV10_at_250_C": {"equation": "[C₆H₆N]* + Si(OH)(OtBu)₃ → OH* + [C₆H₆N]Si(OtBu)₃, where the inhibitor's group is in square brackets", "doubts": ["Its way in between the inhibitors wasn't followed all the way from the gas, and may have a higher point.", "Some of these results are doubtful; see the notes after them."], "sort": "an attack at the N that anchors the inhibitor, with a ligand going to the face's Cu", "lengths_at_its_top_Å": {"Si–O, parting": 2.58, "Si–N, forming": 1.8}, "vibrations": "estimated", "log10_prefactor_per_second_at_250_C": 13.1, "notes_on_the_results": {"doubts": ["Its saddle wasn't followed down to the reactants and the products.", "The surface without what leaves was built afresh from the undisturbed layer, which gave a lower form than the search's own. No path to that form was searched.", "The search drew one of the face's own Cu atoms 5.8 Å up, and the energies include that. No barrier to that was calculated.", "The search drew one of the face's own Cu atoms 5.4 Å up in the products, and the energies include that. No barrier to that was calculated."]}}, "log10_rate_of_the_fastest_reaction_per_site_per_second": {"r²SCAN+rVV10": [-26.1, -21.6, -18.6], "rev-vdW-DF2": [-23.5, -19.5, -16.8], "optB88-vdW": [-18.5, -15.5, -13.4], "spread": [7.6, 6.1, 5.2]}}, "SiO₂": "It wasn't calculated, since this layer isn't shown to stay at any of these temperatures, by any of the methods."}, "comparison": {"about": "These are calculated steps on ideal slabs, and no forecast of whether or where a film grows, even where the methods agree. A rule that we built on such steps called 22 of 50 published cases of selective deposition rightly (44%), where always saying “no selectivity” gets 25. What follows comes from the same states as the rates above. The precursor's uptake is how often an empty site gains it for at least a second. Where the bound molecule stays that long, every collision is assumed to count, less any that a calculated saddle before that state turns back. Otherwise it's the collisions times the chance of its likeliest reaction that leaves its central atom there. It has a range where a product can fall back or carry that atom off, or where the whole molecule, if it ignored its neighbours, would fill most sites but leaves within a second, as the further step that uses that state up takes a second or no time. Where r²SCAN+rVV10 has a by-product leave within that second, its calculated exit is the further step, and gives no range. By our own criterion the inhibitor stays where a lone molecule takes the layer's form within 100 s at 100 Pa, and then can't return to the gas within a second. A form that loses an H to a metal, or an acidic one to a bare metallic nitride's N or a metal's adsorbed O (whose hop to the metal is assumed), stays instead unless it's over 0.2 eV uphill in free energy, with that H adsorbed or gone as H₂ at 0.1 Pa, and always where we lack the H's energy. The layer is then taken to be complete, unless heat removes one of its molecules, or takes one over the top of a scission on a metal (other than a β hydrogen's), within a second, which may only thin it, and the precursor then has no rate. Nor has it where a form that wouldn't last crosses such a top, or loses one of two fragments other than H, sooner than it returns to the gas. Otherwise, where no form stays the surface is taken to be clean, though a few molecules may still break there, and where only another form does, whose layer wasn't calculated, the precursor has no rate. A layer is full by our own cut-off on what a further molecule gains, and a missing molecule's site is as it was before the inhibitor came. Further bonds, cross-links and reactions of a molecule's leftover ligands are left out, and only a few sorts of loss were searched. A form that has given off a by-product is assumed not to return, though on a hydroxylated oxide it might, by taking a neighbouring OH's proton.", "the_inhibitor's_fate": {"Cu(111)": {"note": "These leave out its decomposition, which has no calculated rate.", "r²SCAN+rVV10": ["stays but may not fill its layer", "stays only if its by-product can't return", "doesn't stay"], "rev-vdW-DF2": ["doesn't stay", "doesn't stay", "doesn't stay"], "optB88-vdW": ["doesn't stay", "doesn't stay", "doesn't stay"]}, "SiO₂": {"r²SCAN+rVV10": ["reacts too slowly to stay", "reacts too slowly to stay", "reacts too slowly to stay"], "rev-vdW-DF2": ["reacts too slowly to stay", "reacts too slowly to stay", "reacts too slowly to stay"], "optB88-vdW": ["reacts too slowly to stay", "reacts too slowly to stay", "reacts too slowly to stay"], "HSE06-D3(BJ)": ["reacts too slowly to stay", "reacts too slowly to stay", "reacts too slowly to stay"], "ωB97M-V": ["reacts too slowly to stay", "reacts too slowly to stay", "reacts too slowly to stay"]}}, "log10_of_the_precursor's_uptake_on_Cu(111)_over_that_on_SiO₂": {"without the inhibitor": {"r²SCAN+rVV10": ["-0.1 to 4.1", "4.2 to 5.6", "3.9 to 5.7"], "rev-vdW-DF2": ["-4.5 to 1.0", "0.8 to 3.1", "0.9 to 2.9"], "optB88-vdW": [-1.5, "-2.3 to 1.6", "0.0 to 1.8"], "spread": [5.6, 6.5, 3.9]}}, "at_250_C": {"the inhibitor": "By r²SCAN+rVV10, on Cu(111) the inhibitor stays only if its by-product can't return, and on SiO₂ it reacts too slowly to stay. On Cu(111) the layer's form lasts only if the H that it loses is carried off. On Cu(111) H₂O removes a better-held molecule of the layer in about 10^-1 s (C₆H₆N* + H₂O → aniline + OH*, +0.2 eV), which may only thin it, as it's crowded. What that leaves can differ from the calculated gap. On Cu(111) the full layer's free energy is about 1.7 eV a cell above that of the clean face, with its by-product at 0.1 Pa, so it may not fill. On Cu(111) no rate is given for the layer's loss by heat. On SiO₂ the inhibitor would react in about 10^4.9 s, so a longer dose or a slightly lower barrier would leave some of it. On SiO₂ the inhibitor's own barrier is rough, as its top is no saddle. By rev-vdW-DF2 and optB88-vdW, on Cu(111) it doesn't stay.", "without the inhibitor": "By r²SCAN+rVV10, on Cu(111) the precursor is taken up by reacting (Si(OH)(OtBu)₃ → C₁₂H₂₇O₄Si* + H*, by O–H scission), at about 10^4 s⁻¹. On SiO₂ the precursor is taken up by reacting (Si(OH)(OtBu)₃ → C₁₂H₂₇O₄Si* + H*, by O–H scission, opening one of the face's Si–O bonds), at about 10^-2 s⁻¹, or at about 10^-1 s⁻¹ if that product, which can fall back, is used up at once. Its calculated uptake is at least tenfold faster on Cu(111) by r²SCAN+rVV10, but left undecided between the two by rev-vdW-DF2 and optB88-vdW. It's over 1 s⁻¹ on both by optB88-vdW."}}, "run_times": {"about": "Measured hours of all the calculations that this pair draws on, most of which other records share. A card is a GPU.", "programs": ["dft", "dft", "PET-MAD-S 1.6.0", "dft-python", "simple-dftd3 1.7"], "r²SCAN+rVV10": {"core_hours": 2165.0}, "rev-vdW-DF2": {"core_hours": 272.93}, "optB88-vdW": {"core_hours": 273.6}, "HSE06-D3(BJ)": {"core_hours": 34.4, "card_hours": 0.09}, "ωB97M-V": {"core_hours": 108.18, "card_hours": 0.17}, "searches, and other runs": {"core_hours": 928.7, "card_hours": 0.34}}}